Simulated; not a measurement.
{"formula": "SrCaZnGe", "space_group": "F-43m", "property": "optical response and colour of a metal", "method": {"name": "r²SCAN", "program": "dft", "known_error": "In our tests on 21 metals, its reflectance near 633 nm missed the measured one by 4 percentage points in the median, but by 19 to 28 in copper, TiN and AuAl₂, and in an earlier test by 38 in VN."}, "notes": ["The spectrum is that of independent particles, without local fields or spin–orbit coupling. The free electrons' damping isn't calculated, but taken as 0.1 eV. The transitions between bands are smeared by 0.1 eV, and their lifetimes, which would smooth peaks and dips, are left out.", "A reflectance is a flat surface's at normal incidence, and the colour is that of its mirror reflection in daylight. They and ε are means over polarisations. The film is free-standing and has that mean ε, and the sunlight is AM1.5G. The sphere is far smaller than the wavelength, and a value for a range is a mean over photon energy. The dip is the lowest clear local minimum from 390 to 750 nm, and its place is only rough."], "caution": "Some of these results are doubtful; see the notes after them.", "values": {"unscreened_plasma_energy_of_free_electrons_eV": null, "lowest_plasmon_eV": null, "interband_onset_eV": null, "reflectance_percent": {"450 nm": 58, "550 nm": 58, "633 nm": 60, "650 nm": 60}, "permittivity_at_633_nm": {"ε1": -6.9, "ε2": 17}, "dip_in_reflectance": {"wavelength_nm": 480, "reflectance_percent": 46}, "interband_ε2": {"0.5 eV": 149, "0.75 eV": 53, "1 eV": 29, "1.25 eV": 42, "1.5 eV": 25, "2 eV": 17, "3 eV": 8.7, "5 eV": 4.0}, "plasmonic_quality_−ε1/ε2_at_633_nm": 0.4, "colour_CIELAB": {"L*": 80, "a*": 4, "b*": 2, "C*": 4}, "sunlight_absorbed_by_an_opaque_piece_percent": 38, "daylight_through_a_10_nm_film_percent": 31, "absorption_of_a_small_sphere_in_water_um2_per_um3": {"400 to 700 nm": 20, "700 to 1350 nm": 5.1}, "mean_interband_ε2_from_800_to_2500_nm": 52}, "structure": {"cell": {"a": 7.479}, "sites": [["Sr", "4a", 0, 0, 0], ["Ca", "4b", 0.5, 0.5, 0.5], ["Zn", "4c", 0.25, 0.25, 0.25], ["Ge", "4d", 0.75, 0.75, 0.75]], "relaxed_in": "r²SCAN", "starting_structure": "a calculated one from the Alexandria database"}, "ground_state": {"method": "r²SCAN", "program": "dft", "energy_above_hull_meV_per_atom": 136, "magnetic_order": "none"}, "notes_on_the_results": {"notes": ["In this method it is a semimetal, whose few free carriers depend on how the Fermi level is smeared. Their plasma energy comes out about 1.1 eV, which is too rough to count as a value, and the plasmon gets none either.", "Up to 8 eV, the mean ε₂ of the transitions between bands has local peaks of 149 at 0.5 eV, 43 at 1.3 eV, 15 at 2.7 eV and 6.3 at 5.5 eV. It is already over 1 at 0.3 eV, the lowest energy that is looked at, so no onset is given.", "Between 0.5 and 5 eV, a small sphere of it in water absorbs with its most prominent peak at 3.91 eV, where its cross-section for each volume is 121 μm² per μm³ and ε is −3.2 + 3.4i. The sphere's plasmon needs ε₁ near −3.5 and a small ε₂.", "The remaining notes are on the crystal's structure and ground state.", "The ground state's bands, in r²SCAN, touch or overlap only slightly, and that functional can close a real gap."]}, "run_times": {"this_property": ["r²SCAN single point with independent-particle optics (4 atoms, 8×8×8 k-mesh, 63 bands, k·p interpolation between the k-points): 20 s on 4 vCPUs (AMD EPYC)."]}}